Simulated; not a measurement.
{"formula": "CsZn4P3", "space_group": "P4/mmm", "property": "lattice thermal conductivity", "of": {"temperature_K": 300}, "method": {"name": "the phonons' Boltzmann equation with three-phonon, four-phonon and isotope scattering, and wave-like tunnelling between branches, on forces from r²SCAN", "program": "The DFT code, phono3py 4.13 and FourPhonon 1.3, with our own scripts for the force constants", "known_error": "In our test of r²SCAN near 300 K on 7 crystals with such strongly damped phonons, it was typically a factor of 1.4 from the measured value, and mostly too low."}, "notes": ["The conductivity is a mean over directions, for the perfect lattice as it is at 0 K, whether or not that survives to this temperature.", "The force constants were fitted to the forces in 90 randomly displaced supercells, with Born charges found by perturbation theory with r²SCAN.", "The strongest bonds set the cubic forces' share, which says little of a loosely held atom.", "The carriers' medians are weighted by the heat that each mode carries, and that of the free path needn't be the product of the other two. These medians follow whichever modes still carry the heat, so more scattering can raise them.", "The carriers' speed along a direction is only its part that way, and the figures that name no direction are of the mean.", "Branches are counted from the lowest at each wavevector.", "The phonons' mesh has 1,125 wavevectors, and a listed mode's share of the heat is that of all its equivalent wavevectors together. The modes nearest Γ also stand for the longer waves that the mesh misses, so their shares, and those of the lowest frequencies, depend on the mesh.", "Tunnelling between branches is in the conductivity, and is left out of the shares of the heat and of the medians.", "An element's sites are numbered in the order in which the structure lists them.", "Wavevectors q are in the reciprocal axes of the conventional cell."], "caution": "Some of these results are doubtful; see the notes after them.", "structure": {"cell": {"a": 4.056, "c": 10.421}, "sites": [["Cs", "1a", 0, 0, 0], ["Zn", "4i", 0, 0.5, 0.3491], ["P", "1b", 0, 0, 0.5], ["P", "2h", 0.5, 0.5, 0.227]], "relaxed_in": "r²SCAN", "starting_structure": "a measured one from the Crystallography Open Database"}, "values": {"conductivity_W_per_m_K": 2.1, "conductivity_by_axis_W_per_m_K": {"a": 2.6, "b": 2.6, "c": 1.1}, "isotopically_pure_conductivity_W_per_m_K": 2.1, "conductivity_in_100_nm_grains_W_per_m_K": 1.6, "conductivity_by_axis_within_one_100_nm_grain_W_per_m_K": {"a": 2.1, "b": 2.1, "c": 0.7}, "frequency_below_which_heat_is_carried_in_100_nm_grains_cm-1": {"50%": 56, "90%": 151}, "percent_of_heat_by_the_lowest_three_branches_in_100_nm_grains": 49, "lattice_thermal_diffusivity_mm2_per_s": 1.1, "isochoric_heat_capacity_MJ_per_m3_K": 1.81, "heat_carriers": {"median_free_path_nm": 13, "median_speed_km_per_s": 2.0, "median_lifetime_ps": 8.8, "percent_of_heat_capacity_that_carries_half_the_heat": 1.9}, "heat_carriers_along_the_best_direction": {"median_speed_km_per_s": 1.5, "median_lifetime_ps": 7.7, "percent_of_heat_capacity_that_carries_half_the_heat": 1.7}, "heat_carriers_along_the_worst_direction": {"median_speed_km_per_s": 1.5, "median_lifetime_ps": 15, "percent_of_heat_capacity_that_carries_half_the_heat": 0.16}, "frequency_below_which_heat_is_carried_cm-1": {"50%": 46, "90%": 134}, "percent_of_heat_by_frequency_cm-1": {"0 to 20": 10, "20 to 40": 34, "40 to 60": 20, "60 to 80": 11, "80 to 100": 8, "100 to 120": 4, "120 to 140": 4, "140 to 160": 3, "160 to 180": 1, "180 to 200": 1, "over 200": 4}, "percent_of_heat_by_branch": {"1": 15, "2": 21, "3": 23, "4": 5, "5": 6, "6": 3, "7 to 24": 27}, "modes_that_carry_the_most_heat": [{"branch": 3, "at": "q = (1/15, 0, 0)", "equivalent_wavevectors": 4, "frequency_cm-1": 26, "speed_km_per_s": 4.4, "lifetime_ps": 45, "percent_of_heat": 6.6}, {"branch": 2, "at": "q = (1/15, 0, 1/5)", "equivalent_wavevectors": 8, "frequency_cm-1": 20, "speed_km_per_s": 2.2, "lifetime_ps": 62, "percent_of_heat": 4.3}, {"branch": 3, "at": "q = (1/15, 0, 1/5)", "equivalent_wavevectors": 8, "frequency_cm-1": 33, "speed_km_per_s": 3.8, "lifetime_ps": 15, "percent_of_heat": 3.2}, {"branch": 3, "at": "q = (0, 0, 1/5)", "equivalent_wavevectors": 2, "frequency_cm-1": 23, "speed_km_per_s": 3.4, "lifetime_ps": 51, "percent_of_heat": 2.9}, {"branch": 2, "at": "q = (1/15, 0, 0)", "equivalent_wavevectors": 4, "frequency_cm-1": 13, "speed_km_per_s": 2.2, "lifetime_ps": 65, "percent_of_heat": 2.5}, {"branch": 3, "at": "q = (1/15, 1/15, 0)", "equivalent_wavevectors": 4, "frequency_cm-1": 33, "speed_km_per_s": 3.8, "lifetime_ps": 24, "percent_of_heat": 2.3}, {"branch": 3, "at": "q = (1/15, 1/15, 1/5)", "equivalent_wavevectors": 8, "frequency_cm-1": 39, "speed_km_per_s": 3.4, "lifetime_ps": 12, "percent_of_heat": 1.8}, {"branch": 1, "at": "q = (1/15, 1/15, 1/5)", "equivalent_wavevectors": 8, "frequency_cm-1": 22, "speed_km_per_s": 2.0, "lifetime_ps": 30, "percent_of_heat": 1.6}], "heat_capacity_weighted_anharmonic_linewidth_percent_of_frequency": 5.1, "cubic_forces_at_classical_thermal_displacements_percent_of_harmonic": 25, "four_phonon_percent_of_heat_carrying_phonons_scattering": 15, "tunnelling_percent_of_conductivity": 7}, "ground_state": {"method": "r²SCAN", "program": "dft", "energy_above_hull_meV_per_atom": 0, "magnetic_order": "none"}, "notes_on_the_results": {"notes": ["The conductivity would be 19% higher without four-phonon scattering, and 1% lower in the relaxation-time approximation.", "Our own correction for the longest sound waves, which phono3py's mesh samples poorly, gives 10% of the conductivity.", "The grains' walls are taken to scatter every phonon. The conductivity in grains includes 0.15 W/(m K) of tunnelling, which was calculated again with the walls' scattering added to the modes' widths. The values by axis within one grain include tunnelling.", "Tunnelling isn't calculated again for the mean values without four-phonon scattering and with one isotope of each element, but is held at 0.15 W/(m K).", "By the fitted force constants, the lowest optical mode at Γ is 50 cm⁻¹, moving the atoms mostly perpendicular to c, with 70% of its kinetic energy on Cs and 25% on Zn; and the lowest mode of the waves that double the cell, at Z, is 27 cm⁻¹, moving the atoms mostly perpendicular to c, with 77% of its kinetic energy on Zn and 23% on P (12% on P2 and 11% on P1). Under 40 cm⁻¹ the fit can be off by tens of cm⁻¹, and can hide a weak instability. A mode can be low because its atoms are heavy, so these shares needn't show which atom is held most loosely.", "At 300 K its phonons are strongly damped. Heat then also shifts their frequencies, which is left out, and can change the value by a third or more.", "A separate calculation of its harmonic spectrum, by frozen waves, found no imaginary mode at its own wavevectors.", "The remaining notes are on the crystal's structure and ground state.", "Learned potentials relaxed some other structures of this formula and put them higher, and DFT didn't calculate them, so one may still be lower.", "In r²SCAN, a gap as narrow as this crystal's is often half the real one, or less."]}, "run_times": {"this_property": ["Drawing of randomly displaced supercells: 1 s on 4 vCPUs (AMD EPYC).", "r²SCAN single point, 94 runs: from 9 s (24 atoms, 45 k-points) to 26 s (40 atoms, 48 k-points) on 16 vCPUs (AMD EPYC), summing to 25 min.", "r²SCAN DFPT permittivity and Born charges with their ground state (8 atoms, 256 k-points, further k-points of its own for the field's response): 37 s on 16 vCPUs (AMD EPYC).", "phono3py and FourPhonon, phonon Boltzmann transport with three-phonon scattering and randomly sampled four-phonon processes, after a fit of force constants to given forces (8 atoms, 1,125 three-phonon q-points): 3.5 min on 16 vCPUs (AMD EPYC).", "Together these used 7.7 vCPU-hours."]}}